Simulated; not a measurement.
{"formula": "(NH4)2Se2", "space_group": "Amm2", "property": "spin–orbit splittings at the band edges", "method": {"name": "r²SCAN with spin–orbit coupling", "program": "dft", "known_error": "In our tests on 11 semiconductors with no atom heavier than tellurium, r²SCAN's split-off energies were typically 5% under the measured ones (in Carrier and Wei, arXiv:cond-mat/0403409), while its gaps are usually too narrow, and its spin splittings have had only one test against measurement (Sakano et al., arXiv:1205.3005)."}, "notes": ["The bands, and so the gap, were made self-consistent with spin–orbit coupling, with no atom moved.", "Coordinates of k are in the reciprocal axes of the conventional cell."], "caution": "The crystal's structure or ground state is in some doubt; see the notes after the results.", "values": {"r²SCAN_gap_without_the_coupling_eV": 0.78, "r²SCAN_gap_with_the_coupling_eV": 0.74, "valence_top_at": "Γ", "conduction_bottom_at": "zone-boundary point k = (0.5, 0, 0)", "valence_spin_splitting_meV": 0, "valence_spin_splitting_coefficient_α_eV_Å": "under 0.05", "conduction_spin_splitting_meV": 0, "conduction_spin_splitting_coefficient_α_eV_Å": "under 0.05"}, "structure": {"cell": {"a": 5.721, "b": 5.78, "c": 8.918}, "sites": [["N", "2a", 0, 0, 0], ["N", "2b", 0.5, 0, 0.3314], ["H", "4c", 0.1417, 0, 0.9283], ["H", "4c", 0.3567, 0, 0.403], ["H", "4d", 0, 0.1479, 0.0646], ["H", "4e", 0.5, 0.1468, 0.2661], ["Se", "4c", 0.2121, 0, 0.6587]], "relaxed_in": "r²SCAN+rVV10", "starting_structure": "a calculated one from the Alexandria database"}, "ground_state": {"method": "r²SCAN+rVV10", "program": "dft", "energy_above_hull_meV_per_atom": 0, "magnetic_order": "none"}, "notes_on_the_results": {"notes": ["Without the coupling, neither edge is a threefold level that lies clear of the other bands, so no split-off energy is given.", "Spins at the valence edge: the band's two branches lie within 1 meV of each other. Near Γ they have no splitting that is linear in k, or one with a coefficient under 0.05 eV Å.", "Spins at the conduction edge: the band's two branches lie within 1 meV of each other. Near the zone-boundary point k = (0.5, 0, 0) they have no splitting that is linear in k, or one with a coefficient under 0.05 eV Å. The fit gives about 0.023, which is too small to be resolved here.", "The remaining notes are on the crystal's structure and ground state.", "In our tests on crystals of molecules, so narrow a gap in r²SCAN+rVV10 was typically 25 to 40% narrower than HSE06's, which may itself be too narrow."]}, "run_times": {"this_property": ["r²SCAN single point, 2 runs (12 atoms): 7 s (60 k-points) and 16 s (7×7×7 k-mesh) on 4 vCPUs (Intel Xeon).", "r²SCAN single point with band energies (12 atoms, 144 k-points, bands at 155 k-points): 8 s on 16 vCPUs (Intel Xeon).", "r²SCAN single point with band energies, 2 runs (12 atoms, 144 k-points): 11 s (bands at 17 k-points) and 20 s (bands at 8 k-points) on 4 vCPUs (Intel Xeon).", "r²SCAN+SOC single point with band energies (12 atoms, 90 k-points, with a search for the band edges over many further k-points): 21 s on 16 vCPUs (Intel Xeon).", "Together these used 11 vCPU-minutes."]}}